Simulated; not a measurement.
{"formula": "TiPdZnAl", "space_group": "F-43m", "property": "plasma frequency and Fermi velocity", "method": {"name": "r²SCAN", "program": "The DFT code and BoltzTraP2 26.3.1", "known_error": "In our tests on 28 metals, its plasma frequencies missed the measured ones by 13% in the median and were mostly too high, most of all in the magnets Fe and FeSn, at 1.7 and 2.6 times the measured."}, "notes": ["BoltzTraP2 interpolated the bands from 120 irreducible k-points. The sums over the Fermi surface are at 300 K, without spin–orbit coupling. The plasma frequency is Drude's, unscreened. All electrons are taken to have one mean free path λ, which isn't calculated. Correlations that make electrons heavier are left out."], "values": {"plasma_frequency_eV": 4.4, "rms_fermi_velocity_1e5_m_per_s": 5.02, "resistivity_times_mean_free_path_1e-16_ohm_m2": 12.9}, "structure": {"cell": {"a": 6.191}, "sites": [["Ti", "4a", 0, 0, 0], ["Pd", "4c", 0.25, 0.25, 0.25], ["Zn", "4d", 0.75, 0.75, 0.75], ["Al", "4b", 0.5, 0.5, 0.5]], "relaxed_in": "r²SCAN", "starting_structure": "a calculated one from the Alexandria database"}, "ground_state": {"method": "r²SCAN", "program": "dft", "energy_above_hull_meV_per_atom": 71, "magnetic_order": "none"}, "notes_on_the_results": {"notes": ["On their own k-mesh, these sums have 0.44 states per eV and atom at the Fermi level."]}, "run_times": {"this_property": ["r²SCAN single point with band energies, 3 runs (4 atoms, 9×9×9 k-mesh): from 6 s (bands at 56 k-points) to 16 s (bands at 320 k-points) on 4 vCPUs (AMD EPYC), summing to 30 s.", "BoltzTraP2, band interpolation and Boltzmann transport, 2 runs (4 atoms, 2 bands): 5 s (56 irreducible k-points) and 5 s (120 irreducible k-points) on 4 vCPUs (AMD EPYC).", "Together these used 2.7 vCPU-minutes."]}}